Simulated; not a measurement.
{"title": "the dangling bond of (*Ge)₂(*SiH)Ge• taking Cl from CCl₄, on Si₀.₅Ge₀.₅(100)-(2×1), with one H on each dimer atom", "sort": "a dangling bond's halogenation", "process": "chemical etching, by neutral molecules or atoms in a vacuum, with no ions, light or solvent", "equation": "(*Ge)₂(*SiH)Ge• + CCl₄(g) → (*Ge)₂(*SiH)GeCl + CCl₃(g)", "notation": "A star marks an atom that is bound to the rest of the solid, a dot a dangling bond, and (g) one molecule or atom in the gas.", "surface": "Si₀.₅Ge₀.₅(100)-(2×1), with one H on each dimer atom. On the reacting Ge atom, H was taken off, which leaves a dangling bond.", "molecules": ["CCl₄, carbon tetrachloride"], "series": [{"series": "A dangling bond takes a halogen from a molecule (the surface: Si₀.₅Ge₀.₅(100)-(2×1), with one H on each dimer atom; the site: 1; the atom's end groups: none; the atom's bonds to the solid: 3)", "what_changes": "the etchant", "here": "CCl₄"}, {"series": "A dangling bond takes a halogen from a molecule (the etchant: CCl₄; the atom's end groups: none; the atom's bonds to the solid: 3)", "what_changes": "the surface and its site", "here": "Si₀.₅Ge₀.₅(100)-(2×1), with one H on each dimer atom; site 1; (*Ge)₂(*SiH)Ge"}], "method": {"slab": "The slab was cut from the bulk crystal, with 7 atomic layers and an H-capped back. The lowest 2 layers and their H are held. For this record DFT relaxed all but the 32 held atoms of the slab's 79 (Ge₂₈Si₂₈H₂₃), in a periodic cell of 11.07 by 11.07 Å at 90° (1.22 nm²) that is 27.5 Å high. The cell's sides and the held atoms' places were set beforehand, with our DFT code, another plane-wave PAW code.", "dft": "Plane-wave PAW DFT in VASP 6.6.1, with a cutoff of 500 eV, a 2×2 mesh of k-points shifted from Γ by 0.5 and 0.5 of a step, Gaussian smearing of 0.01 eV and a dipole correction. Each gas is one molecule in a box, at the same cutoff. The PAW datasets are VASP's C_GW_new, Cl_h, Ge_GW, Ge_d, H_GW and Si, whose projectors are applied in real space on slabs. Of an element's two, the one with the d shell as valence is for its atoms in the bonds that the search named, those that leave, those bound to N, O or F before the step, and a gas's. Structures were converged on r²SCAN+rVV10's own forces, to 0.03 eV/Å unless a doubt says otherwise, by our optimiser, in which a learned potential only chooses the next point. A few later relaxations took BFGS steps instead. Each energy is then a single point from a fresh start, with its total moment held at a whole number. Where a closed shell on a slab had orbitals that polarise easily, or a narrow gap, a start with opposed moments was tried too, and a triplet if that won, if the gap was narrow or, in r²SCAN+rVV10, if one atom had filled and empty levels close together. A molecule with a small gap was tried at other total moments. Other methods began from r²SCAN+rVV10's moments, and on a slab kept an open shell's total. The lowest state is given, and that search can miss a lower one. The values in HSE06-D3(BJ), rev-vdW-DF2 and RPBE are such single points on r²SCAN+rVV10's structures, and not those methods' own minima or saddles. RPBE has no dispersion term, so can put a state that dispersion binds, as it does a large adsorbed molecule, far too high. The values on a finer k-mesh are single points on the same structures. Short launches in RPBE start each run, seed its spins, and print the charges of r²SCAN+rVV10's orbitals, which they then hold still. Their energies and forces, of which VASP can warn, aren't used. HSE06's exact exchange is on VASP's coarser grid (PRECFOCK = Fast), which by an estimate puts about 1% of such cases off by 0.02 to 0.05 eV, or over 10% of a small value.", "search": "Paths were searched with the potential PET-MAD (PET-MAD-S 1.6, learned from r²SCAN without spin), with D3(BJ) added. From 1 choice of reacting atoms it relaxed 112 poses with the bonds half made, tried to climb from 16 of them to saddles, and drove the bonds from 10 other starts, and found 25 paths, repeats included. 3 of the lowest paths were then tried in DFT. The record gives one that runs downhill from the gas if there is one, and otherwise the lowest, preferring those without side reactions. Each saddle has a negative curvature in DFT, and was followed down on both sides. A lower path, or another reaction altogether, may exist. Any barrier between the gas and the path's start wasn't searched for in DFT. Beside those counts, a second search from 39 new starts, with another learned potential, offered DFT one further path. The lowest product was also sought by a second search, from new starts. DFT also relaxed an adsorbed form that was built from a like step's. That gave the adsorbed complex.", "clusters": "A value “on a cluster” is the slab's in HSE06-D3(BJ), plus the named method's less HSE06-D3(BJ)'s on CH9Cl4Ge3Si, which is cut from each structure around the reacting atoms, with H on its 8 cut bonds. A gas is its own cluster. Those runs are PySCF's, all-electron and scalar-relativistic (X2C), with density fitting and no counterpoise correction. The functionals are in x2c-TZVPPall with added diffuse functions, and the VV10 and rVV10 terms are evaluated on densities that were converged without them. Whatever the cluster leaves out, such as most of a molecule's binding by dispersion, stays the hybrid's. As a test of the cut, the change from r²SCAN+rVV10 to HSE06-D3(BJ) in the reaction energy differs by 0.01 eV between cluster and slab, or 1% of that value. In six steps of deposition, ωB97M-V's values on a cluster lay a mean 0.07 eV (6%) from its values on the whole slab in our DFT code, mostly binding more, and 0.19 eV (25%) for one adsorption.", "zero_point_terms": "They are harmonic, from the vibrations of 10 atoms at and around the reacting bonds, with all the others held. DFT's are from central differences of 0.03 Å, which soften the turning of an X–H, so that a free H₂'s or HF's reads up to about 200i cm⁻¹. "}, "known_errors": ["For five abstractions of H from silanes and germane by H or Br atoms in the gas, whose measured activation energies are 0.03 to 0.22 eV, r²SCAN+rVV10 and HSE06-D3(BJ) gave no barrier, and CCSD(T) on r²SCAN+rVV10's paths was 67% too low, so all missed our mark. These checks, and any counts of repeated searches, are from calculations in our DFT code, another code. The quickest 26 of 28 steps that were searched afresh in both codes had the same sort of outcome, though in one a search found only a part of the path. Their r²SCAN+rVV10 barriers and other energies differed by a mean 0.018 eV (under 2%), and by at most 0.05 eV but for two reaction energies (0.13 and 0.28 eV), whose searches probably found different products. The other 2 weren't compared.", "In a random 44 steps with a whole barrier, a harder search from another seed moved that by a mean 0.04 eV (3%), and lowered no highest saddle by over 0.05 eV, but in two it found only a barrier 0.3 or 0.5 eV (5 or 48%) higher. Of eight with a partial or stray path, it lowered one by 1.05 eV (75% of those barriers' mean). Of 11 with no barrier, it gave a saddle in one. ", "Energies are electronic ones, extrapolated to no smearing, with no zero-point, thermal or entropy terms and no spin–orbit coupling. They hold for this slab and coverage, and the slab's size wasn't varied for this case."], "doubts": ["Semilocal DFT spreads an unpaired electron too widely, which usually lowers a radical's barriers, and can remove them.", "The alloy is one random arrangement, with each layer half Ge and every dimer Si–Ge, whereas Ge gathers at a real face."], "reacting_bonds": {"mechanism_searched": "The reacting Ge atom takes Cl from the molecule, whose rest leaves as a radical.", "site_and_mechanism": "directly", "bonds_to_form": ["Ge52–Cl81"], "bonds_to_break": ["Cl81–C80"]}, "outcome": "One saddle was found on the path. The step's largest rise is from the path's end to the products apart.", "values": [{"quantity": "barrier", "definition": "The energy of the saddle less that of the adsorbed complex. The path itself starts 0.05 eV above the latter, and no barrier between those two was calculated.", "eV": {"r²SCAN+rVV10": 0.06, "HSE06-D3(BJ)": 0.18, "rev-vdW-DF2": 0.04, "RPBE": -0.15, "ωB97M-V on a cluster": null, "r²SCAN+rVV10 on a finer k-mesh": 0.06}, "agreement": "The slab's 3 methods with dispersion span 0.14 eV. RPBE, without dispersion, has the opposite sign to r²SCAN+rVV10.", "zero_point_term_to_add_eV": {"r²SCAN+rVV10": -0.04}}, {"quantity": "saddle's energy from the gas", "definition": "The energy of the saddle less that of the reactants apart. It's negative where the saddle lies below the gas's level.", "eV": {"r²SCAN+rVV10": -0.31, "HSE06-D3(BJ)": -0.28, "rev-vdW-DF2": -0.34, "RPBE": 0.15, "ωB97M-V on a cluster": -0.09, "r²SCAN+rVV10 on a finer k-mesh": -0.31}, "agreement": "The slab's 3 methods with dispersion agree on the sign, and span 0.06 eV, or 19% of r²SCAN+rVV10's value. RPBE, without dispersion, has the opposite sign to r²SCAN+rVV10.", "zero_point_term_to_add_eV": {"r²SCAN+rVV10": -0.02}}, {"quantity": "reverse barrier", "definition": "The energy of the saddle less that of the path's end.", "eV": {"r²SCAN+rVV10": 0.91, "HSE06-D3(BJ)": 0.96, "rev-vdW-DF2": 0.66, "RPBE": 0.83, "ωB97M-V on a cluster": 1.01, "r²SCAN+rVV10 on a finer k-mesh": 0.91}, "agreement": "The slab's 3 methods with dispersion span 0.30 eV, or 33% of r²SCAN+rVV10's value.", "zero_point_term_to_add_eV": {"r²SCAN+rVV10": -0.01}}, {"quantity": "largest rise", "definition": "Each method's own largest rise from one state to a later one, between the reactants and the products, among the states that it calculated. In r²SCAN+rVV10 it's from the path's end to the products apart.", "eV": {"r²SCAN+rVV10": 0.23, "HSE06-D3(BJ)": 0.28, "rev-vdW-DF2": 0.23, "RPBE": 0.3, "ωB97M-V on a cluster": 0.27, "r²SCAN+rVV10 on a finer k-mesh": 0.23}, "agreement": "The slab's 3 methods with dispersion span 0.05 eV, or 22% of r²SCAN+rVV10's value.", "zero_point_term_to_add_eV": {"r²SCAN+rVV10": -0.01}}, {"quantity": "adsorption energy", "definition": "The energy of the adsorbed complex less that of the reactants apart. It's negative where the gas binds, before it reacts. Only places near the reacting sites were searched.", "eV": {"r²SCAN+rVV10": -0.37, "HSE06-D3(BJ)": -0.46, "rev-vdW-DF2": -0.38, "RPBE": 0.3, "ωB97M-V on a cluster": null, "r²SCAN+rVV10 on a finer k-mesh": -0.37}, "agreement": "The slab's 3 methods with dispersion agree on the sign, and span 0.09 eV, or 24% of r²SCAN+rVV10's value. RPBE, without dispersion, has the opposite sign to r²SCAN+rVV10.", "zero_point_term_to_add_eV": {"r²SCAN+rVV10": 0.02}}, {"quantity": "reaction energy", "definition": "The energy of the products apart less that of the reactants apart. It's negative where the step releases energy. The surface after was relaxed from this path's end, and may not be in its lowest form.", "eV": {"r²SCAN+rVV10": -0.99, "HSE06-D3(BJ)": -0.96, "rev-vdW-DF2": -0.77, "RPBE": -0.82, "ωB97M-V on a cluster": -0.83, "r²SCAN+rVV10 on a finer k-mesh": -0.99}, "agreement": "The slab's 3 methods with dispersion agree on the sign, and span 0.22 eV, or 22% of r²SCAN+rVV10's value. RPBE, without dispersion, has the same sign as r²SCAN+rVV10.", "zero_point_term_to_add_eV": {"r²SCAN+rVV10": -0.02}}, {"quantity": "reaction energy before anything leaves", "definition": "The energy of the path's end less that of the reactants apart.", "eV": {"r²SCAN+rVV10": -1.22, "HSE06-D3(BJ)": -1.24, "rev-vdW-DF2": -1.0, "RPBE": -0.68, "ωB97M-V on a cluster": -1.11, "r²SCAN+rVV10 on a finer k-mesh": -1.22}, "agreement": "The slab's 3 methods with dispersion agree on the sign, and span 0.24 eV, or 20% of r²SCAN+rVV10's value. RPBE, without dispersion, has the same sign as r²SCAN+rVV10.", "zero_point_term_to_add_eV": {"r²SCAN+rVV10": -0.02}}, {"quantity": "desorption energy of what leaves", "definition": "The energy of the products apart less that of the path's end. It includes the surface's relaxation afterwards, and no barrier to it was searched for.", "eV": {"r²SCAN+rVV10": 0.23, "HSE06-D3(BJ)": 0.28, "rev-vdW-DF2": 0.23, "RPBE": -0.14, "ωB97M-V on a cluster": 0.27, "r²SCAN+rVV10 on a finer k-mesh": 0.23}, "agreement": "The slab's 3 methods with dispersion agree on the sign, and span 0.05 eV, or 22% of r²SCAN+rVV10's value. RPBE, without dispersion, has the opposite sign to r²SCAN+rVV10.", "zero_point_term_to_add_eV": {"r²SCAN+rVV10": -0.01}}], "rate_constants": {"about": "log₁₀ of rates in s⁻¹ over one saddle at one site, by harmonic transition-state theory. Each takes its method's energies, and r²SCAN+rVV10's quantum vibrations of the atoms that the zero-point terms cover, with those under 50 cm⁻¹ raised to that. The spread is that of the methods with dispersion. It isn't the whole error, since tunnelling, other paths, anharmonic motion and the other atoms' entropy are left out. None is given where a barrier is too low for the theory, or from a molecule that the method binds by under 3kT. They haven't been checked against measurements, and aren't rates of growth or etching.", "tables": [{"of": "From the gas over the saddle. It's for a free site and an ideal gas at 1 Torr, and holds while adsorbed molecules mostly desorb again. None is given where they would mostly fill the site.", "rates": [{"celsius": 25, "log10_per_second": {"r²SCAN+rVV10": null, "HSE06-D3(BJ)": null, "rev-vdW-DF2": null, "RPBE": -1.2, "ωB97M-V on a cluster": 2.9}}, {"celsius": 250, "log10_per_second": {"r²SCAN+rVV10": null, "HSE06-D3(BJ)": 4.5, "rev-vdW-DF2": null, "RPBE": 0.3, "ωB97M-V on a cluster": 2.7}}, {"celsius": 600, "log10_per_second": {"r²SCAN+rVV10": 4.0, "HSE06-D3(BJ)": 3.8, "rev-vdW-DF2": 4.2, "RPBE": 1.3, "ωB97M-V on a cluster": 2.7}, "spread_in_decades": 1.5}]}, {"of": "From the adsorbed complex over the saddle. The molecule can desorb instead, so this doesn't rank gases by how readily they react. Another stretch of the step rises by more than this barrier, so the whole step can be slower.", "rates": [{"celsius": 25, "log10_per_second": {"r²SCAN+rVV10": null, "HSE06-D3(BJ)": 10.0, "rev-vdW-DF2": null, "RPBE": null}}, {"celsius": 250, "log10_per_second": {"r²SCAN+rVV10": null, "HSE06-D3(BJ)": 11.3, "rev-vdW-DF2": null, "RPBE": null}}, {"celsius": 600, "log10_per_second": {"r²SCAN+rVV10": null, "HSE06-D3(BJ)": 11.9, "rev-vdW-DF2": null, "RPBE": null}}]}, {"of": "Backwards from the path's end over the saddle. The molecule can desorb instead, so this doesn't rank gases by how readily they react.", "rates": [{"celsius": 25, "log10_per_second": {"r²SCAN+rVV10": -3.6, "HSE06-D3(BJ)": -4.5, "rev-vdW-DF2": 0.7, "RPBE": null, "ωB97M-V on a cluster": -5.4}, "spread_in_decades": 6.1}, {"celsius": 250, "log10_per_second": {"r²SCAN+rVV10": 3.0, "HSE06-D3(BJ)": 2.4, "rev-vdW-DF2": 5.4, "RPBE": null, "ωB97M-V on a cluster": 2.0}, "spread_in_decades": 3.4}, {"celsius": 600, "log10_per_second": {"r²SCAN+rVV10": null, "HSE06-D3(BJ)": 6.1, "rev-vdW-DF2": 7.9, "RPBE": null, "ωB97M-V on a cluster": 5.8}}]}]}, "notes": ["A separate search over sites and conformers found no product of this equation alone that lies more than 0.05 eV below this path's.", "In the potential, 3 of the 25 paths that were found reached the product with no saddle.", "ωB97M-V on a cluster gave no energy for the adsorbed complex. That calculation wasn't run."], "states": {"about": "All of these are r²SCAN+rVV10's, unless a key names another method. An atom's number is its place in the cell, and a bonded neighbour is any atom within about 1.3 times the sum of the covalent radii, which at a saddle can be a mere contact. Energies count from the surface before the step, with any arriving gas far away. An imaginary wavenumber is from DFT's curvature along a direction that the optimiser's model gave, so its size is roughly a lower limit. Stiff vibrations are the harmonic ones above 1300 cm⁻¹, of the atoms around the reacting bonds alone. An atom's moment is that within its Voronoi cell. A slab's gap and edges are those of the whole thin slab at its k-points, surface states and underside included, so they aren't the material's own. Those points omit Γ, so they can overstate even the slab's gap, and serve only to compare states. Where a molecule has no bound empty level, its LUMO is a state of its box. The dipole is the whole cell's, and is positive where its positive end is on top. Bader's charges are left out where their basins were doubtful, and on a slab with covalent bonds between like atoms, where their signs can mislead. Hirshfeld's are on another scale, and are usually several times smaller. ", "in_order": [{"state": "the surface before the step", "is": "a minimum", "stiff_vibrations_per_cm": [2156], "bonded_neighbours_Å": {"Ge52": "Ge44 2.45, Ge45 2.45, Si49 2.46"}, "hirshfeld_charges_e": {"Ge52": 0.01}, "moments_muB": {"cell": 1.0, "Ge52": 0.59}, "gap_eV": {"r²SCAN+rVV10": 0.89, "HSE06-D3(BJ)": 1.24}, "band_edges_from_the_vacuum_eV": {"r²SCAN+rVV10": {"highest_filled": -4.99, "lowest_empty": -4.1}, "HSE06-D3(BJ)": {"highest_filled": -5.15, "lowest_empty": -3.92}}, "dipole_e_Å": -0.01}, {"state": "the arriving gas", "is": "a molecule of CCl₄", "lengths_Å": {"Cl81–C80": 1.77}, "bonded_neighbours_Å": {"C80": "Cl84 1.77, Cl83 1.77, Cl81 1.77, Cl82 1.77", "Cl81": "C80 1.77"}, "hirshfeld_charges_e": {"C80": 0.11, "Cl81": -0.03}, "homo_lumo_gap_eV": {"r²SCAN+rVV10": 5.34, "HSE06-D3(BJ)": 6.58}}, {"state": "the adsorbed complex", "is": "a minimum off the path, the lowest that was found with the gas whole, which may lie at another site", "energy_eV": -0.37, "lengths_Å": {"Cl81–C80": 1.78, "Cl81–Ge52": 3.65, "Cl84–Ge52": 3.69}, "stiff_vibrations_per_cm": [2155], "bonded_neighbours_Å": {"Ge52": "Ge44 2.45, Ge45 2.46, Si49 2.46", "C80": "Cl83 1.77, Cl82 1.77, Cl81 1.78, Cl84 1.78", "Cl81": "C80 1.78", "Cl84": "C80 1.78"}, "hirshfeld_charges_e": {"Ge52": 0.0, "C80": 0.11, "Cl81": 0.03, "Cl84": 0.03}, "moments_muB": {"cell": 1.0, "Ge52": 0.56}, "gap_eV": {"r²SCAN+rVV10": 0.87, "HSE06-D3(BJ)": 1.23}, "dipole_e_Å": 0.06}, {"state": "the path's start", "is": "a minimum", "energy_eV": -0.32, "lengths_Å": {"Ge52–Cl81": 3.14, "Cl81–C80": 1.81}}, {"state": "the saddle", "is": "a saddle", "energy_eV": -0.31, "lengths_Å": {"Ge52–Cl81": 2.74, "Cl81–C80": 1.91}, "angles_deg": {"C80–Cl81–Ge52": 171}, "stiff_vibrations_per_cm": [2160], "bonded_neighbours_Å": {"Ge52": "Ge44 2.44, Ge45 2.45, Si49 2.46, Cl81 2.74", "C80": "Cl82 1.75, Cl83 1.76, Cl84 1.76, Cl81 1.91", "Cl81": "C80 1.91, Ge52 2.74"}, "hirshfeld_charges_e": {"Ge52": 0.03, "C80": 0.09, "Cl81": -0.07}, "moments_muB": {"cell": 1.0, "Ge52": 0.41, "C80": 0.15}, "gap_eV": {"r²SCAN+rVV10": 0.74, "HSE06-D3(BJ)": 1.05}, "dipole_e_Å": -0.13}, {"state": "the path's end", "is": "a minimum", "energy_eV": -1.22, "lengths_Å": {"Ge52–Cl81": 2.2, "Cl81–C80": 3.24}, "stiff_vibrations_per_cm": [2169], "bonded_neighbours_Å": {"Ge52": "Cl81 2.20, Ge44 2.44, Ge45 2.45, Si49 2.46", "C80": "Cl82 1.70, Cl83 1.71, Cl84 1.71", "Cl81": "Ge52 2.20"}, "hirshfeld_charges_e": {"Ge52": 0.1, "C80": 0.03, "Cl81": -0.16}, "moments_muB": {"cell": 1.0, "C80": 0.68, "Cl82": 0.11}, "gap_eV": {"r²SCAN+rVV10": 1.66, "HSE06-D3(BJ)": 2.05}, "dipole_e_Å": -0.2}, {"state": "the surface after the step", "is": "a minimum", "lengths_Å": {"Ge52–Cl81": 2.19}, "stiff_vibrations_per_cm": [2169], "bonded_neighbours_Å": {"Ge52": "Cl81 2.19, Ge44 2.44, Ge45 2.45, Si49 2.46", "Cl81": "Ge52 2.19"}, "hirshfeld_charges_e": {"Ge52": 0.1, "Cl81": -0.17}, "gap_eV": {"r²SCAN+rVV10": 1.66, "HSE06-D3(BJ)": 2.05}, "band_edges_from_the_vacuum_eV": {"r²SCAN+rVV10": {"highest_filled": -5.39, "lowest_empty": -3.72}, "HSE06-D3(BJ)": {"highest_filled": -5.6, "lowest_empty": -3.55}}, "dipole_e_Å": -0.22}, {"state": "the leaving gas", "is": "a molecule of CCl₃", "bonded_neighbours_Å": {"C80": "Cl84 1.71, Cl83 1.71, Cl82 1.71"}, "hirshfeld_charges_e": {"C80": 0.02}, "moments_muB": {"molecule": 1.0, "C80": 0.68, "Cl82": 0.11, "Cl83": 0.11, "Cl84": 0.11}, "homo_lumo_gap_eV": {"r²SCAN+rVV10": 2.53, "HSE06-D3(BJ)": 3.22}}]}, "structures": {"about": "Positions in Å of the reacting groups and the atoms that hold them, with the vacuum along +z. The minima and saddles are r²SCAN+rVV10's. The slab is periodic in its plane, so two bonded atoms may be printed a cell apart.", "the path's start": "Ge44 6.83 1.43 13.94; Ge45 9.64 4.23 13.86; Si49 6.05 5.09 15.12; Ge52 7.77 3.33 15.15; C80 9.33 0.73 19.06; Cl81 8.76 1.74 17.67; Cl82 8.37 1.12 20.49; Cl83 11.04 1.09 19.38; Cl84 9.14 -0.98 18.65", "the saddle": "Ge44 6.82 1.42 13.93; Ge45 9.66 4.23 13.85; Si49 6.05 5.10 15.12; Ge52 7.77 3.33 15.12; C80 9.03 0.94 18.89; Cl81 8.55 2.07 17.42; Cl82 8.00 1.33 20.25; Cl83 10.72 1.23 19.27; Cl84 8.78 -0.73 18.37", "the path's end": "Ge44 6.81 1.40 13.94; Ge45 9.66 4.24 13.84; Si49 6.04 5.10 15.12; Ge52 7.76 3.34 15.10; C80 9.21 0.52 19.21; Cl81 8.35 2.88 17.16; Cl82 8.18 0.88 20.52; Cl83 10.89 0.78 19.44; Cl84 8.76 -0.77 18.19"}, "run_times": ["search for the step's paths with the learned potential PET-MAD and D3(BJ) (84 atoms): 779 s on 16 vCPUs (Intel Xeon).", "starts for a second search with the learned potential PET-MAD and D3(BJ) (84 atoms): 197 s on 8 vCPUs (AMD EPYC).", "searches for saddles and their ends with a learned potential, and not DFT (84 atoms): 25 s on one shared H100.", "single points on a second search's paths with the learned potential PET-MAD and D3(BJ) (84 atoms): 44 s on 4 vCPUs (Intel Xeon).", "search for the lowest product with the learned potential PET-MAD and D3(BJ) (84 atoms): 123 s on 16 vCPUs (AMD EPYC).", "first guesses at the step's saddles with the learned potential PET-MAD and D3(BJ) (84 atoms): 301 s on 16 vCPUs (AMD EPYC).", "relaxations with a learned potential, and not DFT (80 atoms): 7 s on one shared H100.", "checks of the proposed structures with the learned potential PET-MAD and D3(BJ) (84 atoms): 40 s on 8 vCPUs (AMD EPYC).", "single points of a molecule or a capped cluster in HSE06-D3(BJ), ωB97M-V, r²SCAN+rVV10, in a triple-zeta basis, in PySCF, 4 runs (4 to 14 atoms): 44 to 225 s each on 8 vCPUs (AMD EPYC, Intel Xeon).", "single points of a molecule or a capped cluster in HSE06-D3(BJ), ωB97M-V, r²SCAN+rVV10, in a triple-zeta basis, in PySCF, 2 runs (18 atoms): 748 to 774 s each on 16 vCPUs (Intel Xeon)."]}